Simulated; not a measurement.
{"formula": "Ca2IBr3", "space_group": "R-3m", "property": "refractive index and optical absorption", "method": {"name": "r²SCAN+rVV10 by independent particles, moved to HSE06's gap, without excitons, local fields, phonons or spin–orbit coupling", "program": "dft", "known_error": "In our tests on 54 crystals with direct gaps over 1.2 eV, it missed the refractive index measured below the gap by 3% on average, while Abbe numbers were about a quarter too high, and absorption near the edge was often only half the measured."}, "notes": ["Local fields would lower the index and the absorption most for light polarised perpendicular to its layers. In our tests on four layered semiconductors, that index less the one within the layers was 0.2 to 0.6 too high, so a large birefringence may be half the real one, and a small one many times too small or of the wrong sign. If p, d or f levels of I form a band edge, spin–orbit coupling mixes them, which can brighten a weak or forbidden transition, though not one that parity forbids, and can shrink the spread between polarisations.", "The onsets rest on HSE06's gap, which is too narrow in such halides, and leave out excitons, which lower a real edge and so take back part of that error. In our tests on five, that gap lay from 1.5 eV under the measured edge of absorption to 0.3 above it.", "The remaining notes are on the crystal's structure and ground state.", "The gap of a halide in r²SCAN+rVV10 is typically 25 to 35% too narrow, by our tests.", "With spin–orbit coupling a gap in r²SCAN+rVV10 is usually too narrow, so it needn't be nearer the real one than the gap without."], "caution": "Some of these results are doubtful; see the notes after them.", "structure": {"cell": {"a": 8.568, "c": 19.623}, "sites": [["Ca", "3a", 0, 0, 0], ["Ca", "9e", 0.5, 0, 0], ["I", "6c", 0, 0, 0.2376], ["Br", "18h", 0.1651, 0.8349, 0.5892]], "relaxed_in": "r²SCAN+rVV10", "starting_structure": "a calculated one from the Alexandria database"}, "values": {"refractive_index_at_long_wavelengths": 1.8, "electronic_permittivity": 3.25, "refractive_index_at_589_nm": 1.84, "refractive_index_at_589_nm_by_polarisation": {"across c": 1.85, "along c": 1.83}, "birefringence_at_long_wavelengths": 0.019, "birefringence_at_589_nm": 0.021, "abbe_number": 32, "onset_of_direct_absorption_at_1_per_μm_eV": 5.33, "onset_above_band_gap_eV": 0.23, "onset_of_direct_absorption_at_10_per_μm_eV": 5.91, "direct_absorption_at_589_nm_per_μm": 0, "efficiency_of_an_ideal_solar_cell_0.5_μm_thick_by_direct_absorption_percent": 0.0}, "ground_state": {"method": "r²SCAN+rVV10", "program": "dft", "energy_above_hull_meV_per_atom": 6, "magnetic_order": "none"}, "notes_on_the_results": {"notes": ["Every transition is moved up by 0.74 eV, which makes the least direct gap 5.10 eV, as in HSE06. That is also its band gap.", "The transition across r²SCAN+rVV10's least direct gap, at Γ, is weak: its Kane energy 2|p|²/m is 0.86 eV, as a mean over polarisations (0.00 across c and 2.6 along c). The first transition at that point whose mean Kane energy is 1 eV or more lies 0.43 eV higher.", "Some polarisation reaches 1 per μm at 5.14 eV, and at 5.54 eV all of them do, a spread of 0.40 eV. By axis, it is first reached at 5.54 eV across c and 5.14 eV along c.", "Up to 12 eV, the mean ε₂, smoothed by 0.1 eV, has peaks of 5.6 at 7.6 eV and 5.2 at 8.9 eV.", "Spin–orbit coupling, which is left out, narrows the least direct gap by 0.22 eV, and may move the onsets by as much."]}, "run_times": {"this_property": ["HSE06 single point with band energies (12 atoms, 16 k-points, bands at 2 k-points): 36 s on 16 vCPUs (Intel Xeon).", "r²SCAN+rVV10 single point with independent-particle optics (12 atoms, 50 k-points, 150 bands, k·p interpolation between the k-points): 82 s on 4 vCPUs (Intel Xeon).", "r²SCAN+rVV10 single point with independent-particle optics (12 atoms, 50 k-points, 1 k-point for the optics, 54 empty bands): 38 s on 4 vCPUs (Intel Xeon).", "Together these used 18 vCPU-minutes."]}}